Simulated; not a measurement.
{"formula": "Cs4Pd(PO4)2", "space_group": "P-1", "property": "Bader charges", "method": {"name": "r²SCAN, with Bader's analysis of the density", "program": "our DFT code", "known_error": "In our tests on over 100 crystals, our DFT code's and VASP's mean charges of an element differed by 0.01 e in the median, and by about 0.3 e at most, in perchlorates, where our DFT code's match a calculation with all the electrons."}, "notes": ["Sites are numbered by element in the order of the structure's list, and are given only where an element's atoms differ by 0.05 e or more.", "A Bader charge is not an oxidation state: in a salt it's usually smaller, and in an alloy it also counts how the atoms share the space.", "Our own script averages the atoms' charges, and gives any maximum of the density on a bond between two like atoms of a non-metal or metalloid to those atoms.", "The remaining notes are on the crystal's structure and ground state.", "In our tests on compounds of Rh, Ir, Pd, Pt or Au with oxygen or a halogen, the gap in r²SCAN was typically 30 to 50% narrower than HSE06's, which may itself be too wide."], "caution": "The crystal's structure or ground state is in some doubt; see the notes after the results.", "structure": {"cell": {"a": 6.305, "b": 7.205, "c": 7.717, "alpha": 81.78, "beta": 71.82, "gamma": 72.71}, "sites": [["Cs", "2i", 0.2912, 0.7745, 0.5095], ["Cs", "2i", 0.3266, 0.3004, 0.1111], ["Pd", "1a", 0, 0, 0], ["P", "2i", 0.1367, 0.2467, 0.722], ["O", "2i", 0.1172, 0.7636, 0.161], ["O", "2i", 0.1791, 0.2173, 0.5223], ["O", "2i", 0.1897, 0.4284, 0.7545], ["O", "2i", 0.2832, 0.0602, 0.813]], "relaxed_in": "r²SCAN", "starting_structure": "a calculated one from the Open Quantum Materials Database"}, "values": {"mean_charges_e": {"Cs": 0.89, "Pd": 0.79, "P": 3.82, "O": -1.5}, "charges_of_unlike_sites_e": {"O1": -1.41, "O2": -1.58, "O3": -1.58, "O4": -1.41}, "mean_basin_volumes_Å3": {"Cs": 36.7, "Pd": 21.7, "P": 3.0, "O": 17.7}}, "ground_state": {"method": "r²SCAN", "program": "our DFT code", "energy_above_hull_meV_per_atom": 0, "magnetic_order": "none"}, "notes_on_the_results": {"notes": ["The remaining notes are on the crystal's structure and ground state.", "The crystal's relaxation moved far from the starting structure."]}, "run_times": {"this_property": ["Our DFT code, r²SCAN single point with Bader charges (15 atoms, 140 k-points): 12 s on 16 vCPUs (AMD EPYC)."]}}